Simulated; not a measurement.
{"property": "capture of carriers at a defect's level", "host": "4H-SiC", "formula": "SiC", "space_group": "P6_3mc", "defect": "Mg on a site of Si next to an interstitial C", "symbol": "Mg_Si–C_i", "level": "(+1/0)", "lies_on": "the quasi-cubic site of Si", "method": "Every value is calculated by DFT, and not measured, in our plane-wave PAW DFT code. Each is under its method's name: the screened hybrid HSE06; DD-r²SCAN, which is r²SCAN with a share of 1/ε∞ = 0.151 of unscreened exact exchange; the middle-range hybrid HISS; or plain r²SCAN, whose gap is too narrow. The cell has 160 sites, on r²SCAN's lattice, with a shifted 2×2×2 k-mesh and smooth cutoffs centred on 390 eV (HSE06, DD-r²SCAN, HISS and r²SCAN). Each charge's start came from a search of many sites, shapes and spins in r²SCAN and HSE06, on an earlier build. HSE06 relaxed those starts. To find two states that a downhill path joins, one charge's structure is then given the other charge and relaxed. Each method relaxed both states at those spins, and followed each along the line through the minima, with closed shells kept unpolarised. Lower electronic states were searched for at both minima's structures, and not at the other points. The points take a looser SCF tolerance than the default, which moved a test's energy by under 0.2 meV. Where the carrier leaves its orbital on the defect, the difference of the two curves is extended as a straight line. Levels have Kumagai and Oba's correction (Phys. Rev. B 89, 195205), and count from that method's own band edges. The ions beyond the cell are added, as a second vibration that a point charge displaces, to the relaxation energies, Huang–Rhys factors, light, barriers and cross-sections. Cross-sections follow Alkauskas, Yan and Van de Walle (Phys. Rev. B 90, 075202), on each method's anharmonic curves. All take HSE06's electron–phonon coupling with the bands within 26 meV of the edge, uncorrected for the cell's charge, and a point charge's Sommerfeld factor at HSE06's harmonic mean mass. That analysis is by our own code. There is no spin–orbit coupling, dispersion term, vibrational entropy or narrowing of the gap by vibrations.", "lab_check": {"result": "This kind missed most of the marks that were set before it was compared with measurements. Only its levels passed. The figures are HSE06's, mostly for Si, Ge and GaN, and no gate oxide or silicon nitride was checked.", "levels": "Passed in HSE06 and DD-r²SCAN, and missed in the other two. 55 of 57 were found, and missed by 0.13 eV on average (10% of the gap), and by up to 0.67. DD-r²SCAN's missed by 0.13, HISS's by 0.18 and r²SCAN's by 0.28. Differences within a host missed by 0.14 eV, which is 90% of their mean size, though those over 0.2 eV had the right sign in 93% of pairs. The only three in oxides (Ga₂O₃ and ZnO) were all about 0.4 eV too shallow (34 to 71% of their depth). HSE06's gaps of GaN and AlN are 8% too narrow, and the other hybrids' 5 to 16% too wide. Oxides' gaps may be further off.", "relaxation_energies": "Missed. 20 were too large by 0.17 eV on average (53% of the measured mean), as an offset and not a factor, and the other hybrids' were larger still. In GaN about 0.07 eV of that comes from how the measured ones are defined. Changes within a host were good to 28%, and those over 0.1 eV had the right sign in 96% of pairs. Ten phonon energies were 37% too low, largely as they leave out the ions beyond the cell.", "light": "Missed. All 16 energies were too low, by 0.45 eV on average (17%; DD-r²SCAN's missed by 12% and HISS's by 11%) and by up to 1.3 in ZnO, though changes over 0.2 eV within a host all had the right sign. Ten widths in GaN were within 11% on average, but their order was unreliable.", "cross_sections": "Missed badly. 30 of 44 got a value. The 16 that release under three times their relaxation energy were off by a median factor of 10, and by up to 10⁵. The other 14 were off by a median factor of about 6,000, and by up to 10¹⁰ or more, nearly all too low, as were all 7 at attractive centres.", "barriers": "Missed. The cross-sections' own had a value for only 11, which missed by 0.02 eV on average, or as much as their size. Of the 16 classical barriers on the curves, 8 were under 0.1 eV, and the rest were 0.12 to 2.3 eV. So a high barrier or a small cross-section here doesn't show that the real capture is slow."}, "known_error": "A random sample, of 69 levels of 25 defects, was repeated in HSE06 in a cell about twice as large, at one k-point. In gaps over 2 eV the levels moved by 0.3% of the gap on average, the relaxation energies by 1.5% of their mean and the barriers by 5% of theirs. In narrower gaps those were 1.3%, 7% and 27%, the last mostly in a few cases. Cross-sections typically moved under twofold, but at worst by over 10⁵ (in Ge). By the later, fuller set of those repeats, about one in nine distances between the minima, and one in seven Huang–Rhys factors, moved by 10% or more. Searching 26 crossings in all coordinates changed their barriers by about 20% of their mean, and lowered 5 by over 0.1 eV. In a small cell, VASP's HSE06 repeated 172 sums of the two relaxation energies to 0.3% of their mean in the wider gaps, and to 0.5% in the narrower. In one more it ended in another electronic state, and was 55% higher. A barrier that rests on an extended curve is rough. Searching 61 defects again, with three times the random moves, found a lower state at 7 of their 183 stable charges (4%).", "definitions": "Q is the mass-weighted distance along the straight line from the higher charge's minimum (x = 0) to the lower's (x = 1). A charge's relaxation energy is its energy at the other's structure above its own minimum. Its phonon energy is from the cell's curvature along Q about that minimum, and its Huang–Rhys factor counts the phonons in its relaxation. A barrier on the curves is the least classical energy at which the two states meet, with the carrier at its band's edge. Tunnelling or a crossing off the line can make a real activation energy far lower, and a repulsive centre's field adds to it. Marcus's is (released − λ)²/4λ, for the mean relaxation energy λ, where the two are within twofold. A capture is inverted if it releases more than the final charge's relaxation energy. Light's energies are vertical ones, between the level and that band's edge. They're given where they lie in the gap and both charges keep the carrier on the defect, and don't show that it glows. A width is at half height, for a Gaussian. It takes one vibration along the line for all those in the cell, and so is narrower than they would give wherever soft and stiff ones both take part. A cross-section is for direct capture by many phonons alone, into one final structure, and is the coefficient over √(3kT/m), with the density-of-states mass. It leaves out capture through excited or hydrogen-like states, other vibrations, Auger capture and light, so a real one can be far larger. The carrier is taken to be in its band, though many oxides trap holes by themselves. A host's atom between the sites, with an empty site beside it, has sometimes just swung aside by about 1 Å, with its bonds whole. A small v is a vacancy.", "notes_with_values_in_HSE06_unless_they_name_another_method": ["Some of these results are doubtful; see the notes after them."], "band_gap_eV": {"HSE06": 3.14, "DD-r²SCAN": 3.5, "HISS": 3.68, "r²SCAN": 2.61}, "level_above_valence_band_eV": {"HSE06": 0.23, "DD-r²SCAN": 0.38, "HISS": 0.47, "r²SCAN": -0.01}, "distance_between_the_minima_u½Å": {"HSE06": 0.83, "DD-r²SCAN": 0.82, "HISS": 0.89, "r²SCAN": 0.67}, "longest_move_of_an_atom_Å": {"HSE06": 0.07, "DD-r²SCAN": 0.07, "HISS": 0.08, "r²SCAN": 0.09}, "part_of_each_relaxation_energy_from_ions_beyond_the_cell_eV": 0.09, "states": [{"charge": 1, "net_spin_μB": 1, "structure_in_HSE06": "One Mg lies on a 4-fold site of Si, with 5 C at 2.03 to 2.27 Å. One C lies 0.67 Å from a 4-fold site of C, with 1 C at 1.23 Å, 2 Si at 1.87 to 1.96 Å and 1 Mg at 2.23 Å. Those two atoms are 2.23 Å apart. Of the host's other atoms, these have drawn apart: Si–C from 1.90 to 2.54 Å.", "relaxation_energy_eV": {"HSE06": 0.29, "DD-r²SCAN": 0.31, "HISS": 0.42, "r²SCAN": 0.17}, "phonon_energy_meV": {"HSE06": 52, "DD-r²SCAN": 55, "HISS": 61, "r²SCAN": 42}, "Huang_Rhys_factor": {"HSE06": 4.6, "DD-r²SCAN": 4.7, "HISS": 6.2, "r²SCAN": 2.6}}, {"charge": 0, "net_spin_μB": 0, "structure_in_HSE06": "One Mg lies on a 4-fold site of Si, with 5 C at 2.04 to 2.27 Å. One C lies 0.66 Å from a 4-fold site of C, with 1 C at 1.23 Å, 2 Si at 1.89 to 1.92 Å and 1 Mg at 2.27 Å. Those two atoms are 2.27 Å apart. Of the host's other atoms, these have drawn apart: Si–C from 1.90 to 2.51 Å and Si–C from 1.88 to 2.46 Å.", "relaxation_energy_eV": {"HSE06": 0.37, "DD-r²SCAN": 0.4, "HISS": 0.48, "r²SCAN": 0.24}, "phonon_energy_meV": {"HSE06": 59, "DD-r²SCAN": 63, "HISS": 66, "r²SCAN": 54}, "Huang_Rhys_factor": {"HSE06": 5.5, "DD-r²SCAN": 5.7, "HISS": 6.7, "r²SCAN": 3.6}}], "electron_capture": {"reaction": "Mg_Si–C_i(+1) + e⁻ → Mg_Si–C_i(0)", "centre": "attractive", "energy_released_eV": {"HSE06": 2.91, "DD-r²SCAN": 3.12, "HISS": 3.21, "r²SCAN": 2.62}, "barrier_rests_on_an_extended_curve_in": "r²SCAN", "barrier_on_the_curves_eV": {"HSE06": "over 2.5", "DD-r²SCAN": "over 2.5", "HISS": "over 2.5", "r²SCAN": "over 2.5"}, "Marcus's_barrier_eV": {"HSE06": "over 2.5", "DD-r²SCAN": "over 2.5", "HISS": "over 2.5", "r²SCAN": "over 2.5"}, "emitted_light_eV": {"HSE06": 2.54, "DD-r²SCAN": 2.72, "HISS": 2.73, "r²SCAN": 2.38}, "its_width_at_0_K_eV": {"HSE06": 0.4, "DD-r²SCAN": 0.42, "HISS": 0.45, "r²SCAN": 0.34}, "absorbed_light_that_frees_the_carrier_eV": {"DD-r²SCAN": 3.43, "HISS": 3.63}, "doubts_on_the_cross_section": "In HSE06 the capture releases over three times its relaxation energy, where one vibration gives far too little, and other routes usually take over. An attractive centre often captures much faster through its hydrogen-like states.", "direct_multiphonon_cross_section_at_300_K_cm²": {"HSE06": "under 1e-24", "DD-r²SCAN": "under 1e-24", "HISS": "under 1e-24", "r²SCAN": "under 1e-24"}, "in_HSE06": {"coupling_eV_per_u½Å": 0.006, "coupling_taken_at": "Mg_Si–C_i(0)", "Sommerfeld_factor_at_300_K": 9.5}}, "hole_capture": {"reaction": "Mg_Si–C_i(0) + h⁺ → Mg_Si–C_i(+1)", "centre": "neutral", "energy_released_eV": {"HSE06": 0.23, "DD-r²SCAN": 0.38, "HISS": 0.47, "r²SCAN": -0.01}, "barrier_rests_on_an_extended_curve_in": "DD-r²SCAN and HISS", "barrier_on_the_curves_eV": {"HSE06": 0.0, "DD-r²SCAN": 0.01, "HISS": 0.0, "r²SCAN": 0.06}, "Marcus's_barrier_eV": {"HSE06": 0.01, "DD-r²SCAN": 0.0, "HISS": 0.0, "r²SCAN": 0.06}, "emitted_light_eV": {"DD-r²SCAN": 0.07}, "absorbed_light_that_frees_the_carrier_eV": {"HSE06": 0.6, "DD-r²SCAN": 0.78, "HISS": 0.95, "r²SCAN": 0.23}, "doubts_on_the_cross_section": "A value over 2.6e-14 cm² passes what s-wave scattering allows at 300 K, so it only shows that the capture is very fast.", "direct_multiphonon_cross_section_at_300_K_cm²": {"HSE06": 4.4e-14, "DD-r²SCAN": 4.3e-14, "HISS": 4.5e-14, "r²SCAN": 3.7e-15}, "its_range_among_the_hybrids_in_decades": 0.0, "in_HSE06": {"coupling_eV_per_u½Å": 0.12, "coupling_taken_at": "Mg_Si–C_i(+1)", "Sommerfeld_factor_at_300_K": 1.0, "coefficient_at_300_K_cm³_per_s": 4.1e-07, "cross_section_cm²": {"150 K": 6.6e-14, "450 K": 3.4e-14}, "its_activation_energy_near_300_K_eV": -0.02}}, "agreement_between_methods": {"the_level_lies": {"in the gap's lower half": "HSE06, DD-r²SCAN and HISS", "outside the gap": "r²SCAN"}, "the_lower_barrier_on_the_curves_is": {"the hole's": "HSE06, DD-r²SCAN, HISS and r²SCAN"}, "the_electron's_capture_is": {"inverted": "HSE06, DD-r²SCAN, HISS and r²SCAN"}, "the_hole's_capture_is": {"not inverted": "HSE06 and r²SCAN", "inverted": "DD-r²SCAN and HISS"}, "range_of_λ_among_the_hybrids_as_percent_of_its_mean": 33}, "atoms_in_HSE06": {"orbital_that_takes_the_carrier": "By Löwdin's projections at x = 0.5 and one k-point, which can make like atoms differ, it has 45% on C5 (mostly p), 8% on C4 (mostly p), 6% on C6 (mostly p) and 5% on C3 (mostly p), and 8% on the half of the atoms that is furthest from the defect.", "bonds_and_near_distances_that_change_most_Å_from_+1_to_0": ["C5–Mg1 2.111 → 2.036", "Si4–C5 1.869 → 1.818", "C1–Si2 1.963 → 1.915", "Si5–C5 1.856 → 1.813", "C5–Si3 1.870 → 1.831", "C1–Mg1 2.232 → 2.266"], "columns": "atom | place at x = 0, in Å from the defect's middle | move to x = 1, in Å | moments at x = 0 and 1, in μB | Bader charges likewise", "nearest_atoms": ["Mg1 | -0.26 0.94 0.54 | -0.01 0.01 0.00 | 0.06 0.00 | 1.63 1.63", "C1 | 0.26 -0.94 -0.54 | 0.01 -0.04 0.03 | 0.00 0.00 | -0.87 -0.90", "C2 | -0.72 -1.24 0.13 | -0.04 0.05 -0.02 | 0.00 0.00 | -1.03 -1.02", "Si1 | -0.20 -1.06 -2.34 | 0.00 0.01 0.02 | 0.00 0.00 | 2.88 2.87", "Si2 | 1.50 -2.05 0.51 | 0.01 0.01 -0.01 | 0.00 0.00 | 2.85 2.87", "C3 | 1.45 1.68 -0.25 | 0.01 -0.01 0.01 | 0.04 0.00 | -2.81 -2.84", "C4 | -0.31 0.67 2.55 | 0.02 -0.01 0.01 | 0.05 0.00 | -2.83 -2.87", "C5 | -2.07 1.70 -0.26 | 0.05 -0.04 0.01 | 0.42 0.00 | -2.46 -2.88", "Si3 | -1.83 3.40 0.48 | -0.02 -0.05 -0.04 | 0.03 0.00 | 2.86 2.87", "Si4 | -1.84 1.59 -2.11 | -0.01 0.00 0.06 | 0.04 0.00 | 2.86 2.87", "Si5 | -3.42 0.68 0.49 | 0.02 0.04 -0.04 | 0.04 0.00 | 2.87 2.89", "C6 | -4.93 1.58 -0.16 | -0.02 0.00 0.01 | 0.05 0.00 | -2.81 -2.86"]}, "curves_in_HSE06": {"columns": "x | Q in u½Å | the cell's energy in eV above its own minimum, of Mg_Si–C_i(+1) | of Mg_Si–C_i(0). Brackets mark a point that the curve leaves out, as one charge's electrons are changing their state there or before it, and a dash one that wasn't obtained.", "points": ["-3.25 | -2.70 | 2.601 | 4.688", "-2.41 | -2.00 | 1.405 | 3.069", "-1.60 | -1.33 | 0.610 | 1.823", "-0.81 | -0.67 | 0.151 | 0.898", "0.00 | 0.00 | 0.000 | 0.281", "0.25 | 0.21 | 0.013 | 0.159", "0.50 | 0.42 | 0.053 | 0.071", "0.75 | 0.62 | 0.115 | 0.018", "1.00 | 0.83 | 0.199 | 0.000", "1.70 | 1.41 | (0.400) | 0.146", "2.41 | 2.00 | – | 0.611", "3.11 | 2.59 | – | 1.412", "3.83 | 3.18 | – | 2.613"]}, "host_crystal": {"primitive_cell_Å": ["3.0779 0.0000 0.0000", "-1.5390 2.6655 0.0000", "0.0000 0.0000 10.0772"], "supercell_matrix": [[0, 4, 0], [2, -1, -1], [-5, -2, 0]], "nearest_image_Å": 12.3, "means_over_directions_in_r²SCAN": {"optical_permittivity": 6.64, "static_permittivity": 10.0, "mean_longitudinal_optical_phonon_meV": 121}, "masses_of_one_band_and_valley_in_HSE06": {"electron": {"density_of_states": 0.35, "harmonic_mean": 0.34}, "hole": {"density_of_states": 1.6, "harmonic_mean": 0.68}}}, "notes_on_the_results": {"notes_with_values_in_HSE06_unless_they_name_another_method": ["This Mg_Si–C_i(+1) lies 0.69 eV above the lowest that was found at that charge, and so is metastable. The level between the two charges' lowest states is at 0.93 eV from the valence band's edge.", "In r²SCAN the level lies outside the gap, so one of the two charges would give up its carrier to a band."]}, "run_times": ["HSE06 relaxation and search for lower electronic states in our DFT code, 4 runs (161 atoms): 23 to 35 s each on one H100.", "HSE06 in our DFT code: both charges' relaxations, the points of both curves, and the searches for lower electronic states (161 atoms): 158 s on one H100.", "HSE06 relaxation of the perfect supercell, and band edges in the primitive cell, in our DFT code (160 atoms): 12 s on one H200.", "HSE06 electron–phonon couplings with the band edges in our DFT code (161 atoms): 108 s on one H100.", "DD-r²SCAN in our DFT code: both charges' relaxations, the points of both curves, and the searches for lower electronic states (161 atoms): 182 s on one H100.", "DD-r²SCAN relaxation of the perfect supercell, and band edges in the primitive cell, in our DFT code (160 atoms): 15 s on one H100.", "HISS in our DFT code: both charges' relaxations, the points of both curves, and the searches for lower electronic states (161 atoms): 208 s on one H100.", "HISS relaxation of the perfect supercell, and band edges in the primitive cell, in our DFT code (160 atoms): 33 s on one H200.", "r²SCAN in our DFT code: both charges' relaxations, the points of both curves, and the searches for lower electronic states (161 atoms): 782 s on 32 vCPUs (AMD EPYC 9755).", "r²SCAN relaxation of the perfect supercell, and band edges in the primitive cell, in our DFT code (160 atoms): 17 s on 32 vCPUs (AMD EPYC)."]}